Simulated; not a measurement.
{"formula": "HoIr2", "space_group": "Fd-3m", "property": "surface energy and work function", "of": {"face": "(3 1 1)", "terminations": ["Ir, with Ho at 0.85 Å beneath it as cut", "Ho, with 3 Ir at 0.28 Å beneath it as cut"]}, "method": {"name": "r²SCAN on a slab", "program": "our DFT code", "known_error": "In our r²SCAN tests, work functions were 0.2 eV too low on average and up to 0.7 (37 faces of 16 crystals), and five elements' mean surface energies within 21% of measurement; compounds' are untested."}, "notes": ["The surface stress is rough: in our test on one face of a metal, it went from 0.8 to 1.9 N/m with the mesh and the thickness.", "The cut breaks 32.1 Ho–Ir (3.11 Å), 15.0 Ir–Ir (2.65 Å) and 6.4 Ho–Ho (3.25 Å) bonds per nm², for the two new faces together.", "The slab's two sides differ, so its energy and stress are their means, and any pair of numbers is in the order of the terminations.", "The slab is bare and stoichiometric. A learned potential (PET-OMat) chose its cut and starting positions, from which r²SCAN relaxed it, with its middle held. A reconstruction may have been missed, and no other thickness was tried.", "The values leave out spin–orbit coupling.", "The remaining notes are on the crystal's structure and ground state.", "Ho is calculated as trivalent, with its 4f electrons held in the core, so their moment and levels are left out. Its PAW file is pslibrary's, regenerated with an added f projector that was set by agreement with VASP.", "The ground state's values with spin–orbit coupling are our DFT code's without it, plus the changes that VASP finds in r²SCAN, since our DFT code can't add it with our PAW files that hold 4f electrons in the core."], "structure": {"origin_choice": 2, "cell": {"a": 7.507}, "sites": [["Ho", "8a", 0.125, 0.125, 0.125], ["Ir", "16d", 0.5, 0.5, 0.5]], "relaxed_in": "r²SCAN", "starting_structure": "a measured one from the Crystallography Open Database", "slab": {"atoms": 30, "thickness_A": 11.3, "surface_cell": {"a": 5.31, "b": 9.19, "gamma": 106.8}}}, "values": {"mean_surface_energy_J_per_m2": 2.18, "work_function_eV": [4.19, 3.92], "mean_tensile_surface_stress_averaged_over_directions_N_per_m": 2.6, "outer_atoms_move_out_from_slab_middle_A": [{"Ir": -0.29}, {"Ho": -0.1}]}, "ground_state": {"method": "r²SCAN", "program": "our DFT code", "energy_above_hull_meV_per_atom": 0, "magnetic_order_without_4f_moments": "none"}, "notes_on_the_results": {"notes": ["Another cut of this face gives 2.16 J/m².", "The remaining notes are on the crystal's structure and ground state.", "Spin–orbit coupling takes the ground state's density of states at the Fermi level from 0.52 to 0.64 per eV per atom."]}, "run_times": {"this_property": ["The learned potential PET-OMat, first guess at the structure, which DFT may not use (6 atoms): 10 s on 4 vCPUs (Intel Xeon).", "The learned potential PET-OMat, screening and relaxations of candidate slabs, 3 runs (at most 112 atoms): from 31 s (1 face) to 99 s (7 faces) on 16 vCPUs (AMD EPYC), summing to 3.0 min.", "Our DFT code, r²SCAN relaxation in a fixed cell, 8 runs (cell with vacuum): from 27 s (48 atoms, 25 k-points, 6 steps) to 3.7 min (48 atoms, 28 k-points, 5 steps) on 16 vCPUs, summing to 13 min.", "Our DFT code, r²SCAN single point, 12 runs: from 42 s (24 atoms, 121 k-points, cell with vacuum) to 4.1 min (48 atoms, 66 k-points, cell with vacuum) on 16 vCPUs, summing to 24 min.", "Our DFT code, r²SCAN single point, 3 runs (6 atoms): from 58 s (1,815 k-points) to 1.8 min (1,914 k-points) on 4 vCPUs (Intel Xeon), summing to 3.9 min.", "Together these used 11 vCPU-hours.", "These runs were for 8 cuts of its faces together."]}}